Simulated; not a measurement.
{"formula": "Li3USn2S6", "space_group": "C2/m", "property": "magnetic ground state among collinear orders", "method": {"name": "r²SCAN", "program": "dft", "known_error": "On compounds of Ce, Yb and the actinides in our tests, it told rightly whether a magnet has a net moment or is an antiferromagnet in 29 of 41, and gave moments to 30 of 43 that have no magnetic order. Its competing phases and elements may have used any of our builds. Put on one zero, their energies agreed within 0.13 meV per atom in nine of ten, but about one magnetic run in fifty ended in another state."}, "notes": ["The moments are spins alone, and a site's is that within a sphere whose radius is about 0.4 of its atom's shortest bond.", "A label such as S1 counts that element's sites, in the structure's order.", "The values with spin–orbit coupling rest on a further run, with no atom moved and the spins started along c. All the others leave it out. A small change in an actinide's spin doesn't show that the coupling matters little.", "A partly filled 5f shell has several states in r²SCAN, and a calculation can end in one that is up to 0.1 eV per atom above the lowest, with another gap and another ranking of the magnetic orders.", "The moments on uranium are the spins alone, without the orbital moment, which opposes the spin and is usually as large or larger. The real moments on uranium, and their order, may be quite different, or they may vanish.", "r²SCAN puts the filled 5f levels of uranium too high and the empty ones too low, so the real gap may be much wider than r²SCAN's.", "With spin–orbit coupling a gap in r²SCAN is usually too narrow, so it needn't be nearer the real one than the gap without."], "caution": "Some of these results are doubtful; see the notes after them.", "structure": {"cell": {"a": 6.962, "b": 12.268, "c": 6.469, "beta": 110.17}, "sites": [["Li", "2a", 0, 0, 0], ["Li", "4g", 0, 0.3548, 0], ["U", "2d", 0, 0.5, 0.5], ["Sn", "4h", 0, 0.1702, 0.5], ["S", "4i", 0.2649, 0, 0.7418], ["S", "8j", 0.2325, 0.3473, 0.7518]], "relaxed_in": "r²SCAN", "starting_structure": "a calculated one from the Alexandria database"}, "values": {"magnetic_order": "antiferromagnetic", "kind_of_order_is_decided_in_this_method": true, "net_moment_μB_per_formula_unit": 0.0, "site_moments_μB": {"U": [1.23, -1.23], "S1": [0.04, -0.04], "S2": [0.05, -0.05]}, "with_spin_orbit": {"sizes_of_spin_moments_μB": {"U": 1.11}}, "without_it_on_the_same_k_points": {"sizes_of_spin_moments_μB": {"U": 1.23}}, "list_of_orders": [{"order": "the ground state's order (spins opposed in all of the U–U pairs at 6.47 Å, none at 6.96 Å and all at 7.05 Å)", "energy_meV_per_magnetic_atom": -1.7}, {"order": "spins opposed in none of the U–U pairs at 6.47 Å, all at 6.96 Å and half at 7.05 Å", "energy_meV_per_magnetic_atom": -1.6}, {"order": "spins opposed in all of the U–U pairs at 6.47 Å, all at 6.96 Å and half at 7.05 Å", "energy_meV_per_magnetic_atom": -1.3}, {"order": "spins opposed in none of the U–U pairs at 6.47 Å, none at 6.96 Å and all at 7.05 Å", "energy_meV_per_magnetic_atom": -1.2}, {"order": "parallel spins", "energy_meV_per_magnetic_atom": 0}]}, "ground_state": {"method": "r²SCAN", "program": "dft", "energy_above_hull_meV_per_atom": 49}, "notes_on_the_results": {"notes": ["By their coarse meshes of k-points, the list's energies can be several meV off.", "Spins are opposed in all of the U–U pairs at 6.47 Å and in none at 6.96 Å. With its spins parallel, the net moment is 1.00 μB per formula unit, which counts the spin outside the spheres too.", "This is the lowest state found from seven collinear starts. The list's distances and energies, per U, are from rougher runs with fewer k-points, on the structure relaxed from parallel spins. With the full k-points, and relaxed only where that promised a gain, this state lies 1.7 meV per U below parallel spins. Relaxing this order promised next to no gain, so its structure is the one to which the parallel start relaxed. The list leaves out further states, from −1.0 up."]}}